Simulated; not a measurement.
{"defect": "B in place of Si", "passivant": "H", "place": "3.7 Å into the 4H-SiC from interface 1, the Si face, (0001), of 4H-SiC under SiO₂", "stack": "SiO₂ on the polar faces of 4H-SiC", "series": ["H beside an impurity on one Si site of 4H-SiC (at Si146) in a stack of SiO₂ on the polar faces of 4H-SiC, by the impurity"], "model": "The clean cell has 282 atoms and is 11.1 × 11.1 Å in the plane. It repeats 15 Å of 4H-SiC and 11 Å of amorphous SiO₂, with no vacuum. In the plane the 4H-SiC has r²SCAN's lattice constant (a = 3.078 Å). The film is one small, fully bonded network of about 2.2 g/cm³, which stands in for the glass. Interface 1 has 11 Si–O bonds to the film, with one C adatom on three Si. Interface 2 has eight C–Si and three C–O bonds to the film. The cell is one of 48 networks that were annealed by switching bonds under a model of springs, with eight H atoms on chosen sorts of site. The learned potential PET-MAD relaxed the lowest, and r²SCAN chose among eight for a low energy, a clean gap, a small field in the channel and a usual density. The cell was aged until 47 anneals and pushes with PET-MAD proposed nothing that r²SCAN put 0.01 eV lower. r²SCAN then relaxed its atoms and its period. A real interface has many local structures, and this is only one.", "method": "Plane-wave PAW DFT in our DFT code, with waves that fade out about a cutoff of 510 eV and end at 561, the one k-point (¼, ¼, ¼) and 0.01 eV of Gaussian smearing. The meta-GGA r²SCAN and the screened hybrid HSE06 each relaxed all the atoms, at a fixed lattice. The learned potential PET-MAD, which knows no charge, relaxed 50 starts of the bare defect and 72 with the passivant, and proposed their forms. Rough neutral single points, and then the relaxed states' orbitals, suggested which charges could be stable with the Fermi level between about -0.2 and 3.4 eV on HSE06's scale below. No charge past ±4 was tried, nor past ±2 in a cell that differs from the clean one only by an O atom or an added H. r²SCAN relaxed the likeliest forms, and any that were built by rule, with the charge +3, +2, +1, 0, −1, −2 or −3 when bare and +2, +1, 0, −1 or −2 with the passivant. In each charge that the bare defect or the passivated one held, it also relaxed any new form among the lowest two that another learned potential found from those forms and 32 or more distortions. For the bare and the passivated defect that search had two rounds, whose starts and forms are counted together, repeats included. The second had more and other distortions, and handed up to twice as many forms to r²SCAN. HSE06 relaxed the lowest of them, and further starts. Each charge's lowest state was then solved again with a free spin and a search for lower electronic states. A charge counts only if it stays at the defect, and its periodic images are removed by this study's own solution of Komsa and Pasquarello's model for layered dielectrics. The single points are only of the charges that HSE06 holds. So small a cell can't show a shallow level. A layer's band edges are calculated apart, in the same functional on a k-mesh, and lined up by the potential at its inner atoms. They are the bulk material's, and lack a thin layer's confinement, though a monolayer's are those of the lone sheet. A crystal's have r²SCAN's shift from spin–orbit coupling, which nothing else has, and a glass's lie in the tails of its bands. No energy has vibrations or temperature.", "known_errors": "Against 10 measured activation energies of H₂'s reaction with dangling bonds and of the H's loss, with zero-point terms, HSE06 was 0.35 eV off on average (16% of their size). That missed our marks, but beat predicting no change between like cases. The others' mean misses were: HISS 0.36 eV (17%), r²SCAN 0.39 eV (18%). At the Si and Ge of a channel, its barriers counted from H₂ in the gas were on average 0.33 eV too low (21%), and its energies to free an H atom 0.48 eV too high (18%). Some of the measured barriers count from H₂ dissolved in the oxide, which could move that first error by 0.1 eV (6%) either way. Those are all in Si, SiGe, SiC or SiO₂, and no other material's, passivant's or step's energy was checked. r²SCAN's anharmonic X–H stretches were on average 2.6% from 12 measured ones, some of them on free surfaces. That failed our check, as it did no better between like cases than predicting no change. Against 10 measured levels of dangling bonds at Si and SiC under SiO₂, HSE06 was 0.58 eV off on average (28% of the gap). That failed our check, as it did no better between like cases than predicting no change. On Si its +1/0 levels were on average 0.31 eV too low (28%), and its 0/−1 levels 0.13 eV too high (12%). On SiC those of a C adatom over a second-layer C, which may not be the measured centre, were 2.01 eV too high (62%). On the hollow site, which was tried afterwards, its +1/0 level was 0.43 eV too low (13%), and its 0/−1 level 0.92 eV too high (28%). Against 46 measured levels of main-group defects in bulk crystals, placed in the middle of such stacks' channels, HSE06 gave a value for 43, and was 0.13 eV off on average (7% of the gap). That missed our marks, but beat predicting no change between like cases. Against 24 measured levels of transition metals placed likewise, HSE06 was 0.18 eV off on average (13% of the gap). That passed our check. Against 9 measured levels in insulators, which are less surely assigned, HSE06 gave a value for 7, and was 0.54 eV off on average (8% of the insulator's calculated gap), mostly too low. That missed our marks, but beat predicting no change between like cases. Against 36 measured valence offsets at insulators, HSE06 was 0.73 eV off on average (36% of their size), mostly too low. That missed our marks, but beat predicting no change between like cases. HSE06's isotropic hyperfine couplings were a median of 22% from 9 measured ones. That missed our marks, but beat predicting no change between like cases. This stack's HSE06 barrier for holes from 4H-SiC into amorphous SiO₂, at its (0001) face, is 0.64 eV (23%) under the median of 4 laboratories' measurements, which span 1.1 eV. This stack's HSE06 barrier for electrons from the valence edge of 4H-SiC into amorphous SiO₂, at its (0001) face, is 0.72 eV (12%) under one laboratory's measurement. A 4×4 k-mesh moved r²SCAN's formation energies of seven defects by up to 0.03 eV (about 1%) in a stack on Si that is 12 Å wide, and a Si vacancy's by 0.18 eV (about 5%) in one of 11 Å. The search for forms had one round unless the method says two, and it can miss a lower one, above all in a glass. After one round, a harder search put some charge over 0.1 eV lower in r²SCAN in 18 of 70 random defects, by 0.55 eV on average (19% of those formation energies) and up to 1.3. After two, a third round did so in 8 of 50 others, by 0.47 eV on average (23% of those formation energies) and up to 1.0. A state with fewer than two unpaired electrons had our DFT code's light search for lower electronic states, and its standard one lowered none of 180 such states. In 139 defects, VASP's r²SCAN levels on the same structures differed by 0.02 eV on average (0.8% of the first layer's HSE06 gap). In 73 cases drawn at random, a wider search from another seed found a passivated form over 0.1 eV lower in r²SCAN for 21, by up to 3.44 eV (74% of its binding energy). In 69 cases, VASP's r²SCAN binding energy on the same structures differed by 0.03 eV on average (0.5%).", "notes": ["The lone interstitial: In HSE06's charge +1 it brings the new bonds Si87–H283 and C102–H283. In HSE06's charge −1 it brings the new bonds Si76–H283, Si81–H283, Si87–H283 and Si116–H283.", "With the passivant: In HSE06's charge −1 the unpaired carrier is diffuse, with 49% of its spin near the defect and at most 18% on any atom, and the level 0/−1 lies near or past a band edge. So that may be a shallow state which this small cell confines, and whose depth it can't give.", "With the passivant: At a level outside the gap of 4H-SiC, one of the two charges would in time give its carrier to those bands. It stays at the defect here, since this thin cell's gap is wider or its own atoms hold it."], "conventions": "Edges, levels and orbitals count from each functional's own valence edge of 4H-SiC, where that layer comes nearest to the bare defect, though a lone interstitial inside that layer counts from the edge at its own place. A built-in field makes that edge vary with depth, which moves any energy that changes the charge. A binding energy is what it takes to remove the passivant, and a reaction energy is negative where passivation gives energy off. An energy at an edge or at mid-gap has the Fermi level there in 4H-SiC, and each defect in its lowest held charge. Atoms keep their numbers in the clean stack, added ones follow those, and z runs across the layers. Each near atom is at its periodic image nearest the defect, so a bond may cross the cell's edge. An IAO charge is an atom's charge in our DFT code's intrinsic atomic orbitals.", "band_edges_eV": {"HSE06": {"4H-SiC": {"valence": 0.0, "conduction": 3.13}, "amorphous SiO₂": {"valence": -2.13, "conduction": 5.35}}, "HISS": {"4H-SiC": {"valence": 0.0, "conduction": 3.67}, "amorphous SiO₂": {"valence": -2.5, "conduction": 6.04}}, "TASK": {"4H-SiC": {"valence": 0.0, "conduction": 2.96}, "amorphous SiO₂": {"valence": -1.96, "conduction": 6.54}}, "r²SCAN": {"4H-SiC": {"valence": 0.0, "conduction": 2.6}, "amorphous SiO₂": {"valence": -1.71, "conduction": 4.65}}, "G₀W₀ from HSE06, in the bulk crystal, on HSE06's scale, with no like correction to the defect's levels": {"known_error": "G₀W₀'s edges aren't shown to be better than the hybrids'. It has no vertex terms or vibrations, its gap of Si is 1.41 eV, or 26% over the 1.12 measured at room temperature, and a start from r²SCAN made seven crystals' gaps 6 to 15% narrower.", "4H-SiC": {"valence": -0.68, "conduction": 3.01}}}, "binding_energy_eV": {"against a free H atom": {"with both in charge 0": {"HSE06": 3.99, "HISS": 3.97, "r²SCAN": 3.95}, "with both in charge −1": {"HSE06": 0.84, "HISS": 0.7, "r²SCAN": 1.05}, "at the valence edge": {"HSE06": 3.99, "HISS": 3.97, "r²SCAN": 3.95}, "at mid-gap": {"HSE06": 2.79, "HISS": 2.96, "r²SCAN": 2.74}, "at the conduction edge": {"HSE06": 1.22, "HISS": 1.12, "r²SCAN": 1.44}}, "against interstitial H, as found at one place 7.0 Å into the 4H-SiC": {"at the valence edge, where HSE06 gives that the charge +1": {"HSE06": 2.31, "r²SCAN": 2.6}, "at mid-gap, where HSE06 gives that the charge +1": {"HSE06": 2.68, "r²SCAN": 2.69}, "at the conduction edge, where HSE06 gives that the charge −1": {"HSE06": 0.0, "r²SCAN": 0.28}}}, "reaction_energy_at_mid-gap_eV": {"exchanging atoms with H₂ molecules": {"HSE06": -0.52, "HISS": -0.69, "r²SCAN": -0.4}}, "effect on the gap of 4H-SiC": {"bare, it has a deep level in the gap; with the passivant, it is neutral across the gap": ["HSE06", "HISS", "TASK", "r²SCAN"]}, "lowest_held_charges_as_the_Fermi_level_rises_through_that_gap": {"bare": {"HSE06": ["0", "−1"], "HISS": ["0", "−1"], "TASK": ["0", "−1"], "r²SCAN": ["0", "−1"]}, "passivated": {"HSE06": ["0"], "HISS": ["0"], "TASK": ["0"], "r²SCAN": ["0"]}}, "charge_transition_levels_eV": {"bare": {"0/−1": {"HSE06": 0.37, "HISS": 0.82, "TASK": 0.13, "r²SCAN": 0.09}}, "passivated": {"0/−1": {"HSE06": 3.51, "HISS": 4.09, "TASK": 3.34, "r²SCAN": 2.99}}}, "agreement_of_the_functionals": {"spread_of_the_binding_energy_at_mid-gap": "0.22 eV, or 8% of HSE06's binding energy", "all_give_the_reaction_with_the_elements_one_sign": true}, "bare_at_mid-gap_in_HSE06": [{"charge": "−1", "net_spin_moment_mu_B": 0, "atoms": [{"atom": "B283", "bonds_angstrom": {"C132": 1.748, "C130": 1.759, "C128": 1.76, "C161": 1.84}, "bond_angles_degrees": [108.6, 109.0, 109.5, 109.6, 109.8, 110.3], "iao_charge": 0.08}], "new_bonds_angstrom": {"C128–B283": 1.76, "C130–B283": 1.76, "C132–B283": 1.75, "C161–B283": 1.84}, "largest_move_of_a_host_atom_angstrom": {"within 5 Å": 0.13, "beyond": 0.05}, "included_correction_for_periodic_images_eV": 0.08}], "passivated_in_HSE06": [{"charge": "0", "net_spin_moment_mu_B": 0, "atoms": [{"atom": "B283", "bonds_angstrom": {"C130": 1.637, "C128": 1.638, "C132": 1.647}, "bond_angles_degrees": [119.0, 119.5, 119.7], "iao_charge": 0.18}, {"atom": "H284", "bonds_angstrom": {"C161": 1.099}, "iao_charge": 0.18}], "new_bonds_angstrom": {"C128–B283": 1.64, "C130–B283": 1.64, "C132–B283": 1.65, "C161–H284": 1.1}, "largest_move_of_a_host_atom_angstrom": {"within 5 Å": 0.34, "beyond": 0.13}, "included_correction_for_periodic_images_eV": 0.0, "near_atoms_angstrom": {"H284": [0.03, 0.1, 0.87], "B283": [-0.03, -0.1, -0.87], "C132": [0.35, 1.5, -0.98], "C161": [0.0, -0.06, 1.96], "C130": [1.14, -1.22, -1.02], "C128": [-1.6, -0.54, -0.99], "Si173": [-0.38, -1.86, 2.2], "Si177": [1.77, 0.4, 2.29], "Si174": [-1.4, 1.1, 2.37], "Si148": [2.9, -0.81, -0.4], "Si141": [-2.97, 0.65, -0.37], "Si140": [-2.12, -2.27, -0.35], "Si143": [0.82, -3.0, -0.4], "Si117": [0.38, 1.63, -2.89], "C164": [2.09, 2.12, 1.56], "C162": [-0.91, 2.83, 1.63], "Si113": [-1.73, -0.58, -2.9], "Si115": [1.23, -1.31, -2.93], "C101": [-0.04, -0.08, -3.57]}}, {"charge": "−1", "net_spin_moment_mu_B": 1, "atoms": [{"atom": "B283", "bonds_angstrom": {"C128": 1.65, "C130": 1.65, "C132": 1.655}, "bond_angles_degrees": [119.0, 119.3, 119.3], "iao_charge": 0.0}, {"atom": "H284", "bonds_angstrom": {"C161": 1.111}, "iao_charge": 0.19}], "new_bonds_angstrom": {"C128–B283": 1.65, "C130–B283": 1.65, "C132–B283": 1.66, "C161–H284": 1.11}, "largest_move_of_a_host_atom_angstrom": {"within 5 Å": 0.39, "beyond": 0.15}, "hirshfeld_spins": {"B283": 0.18, "C161": 0.04, "Si117": 0.03, "Si113": 0.03}, "hyperfine_couplings_MHz": [{"atom": "B283", "isotope": "B-11", "isotropic": 37.4, "principal_values": [18.7, 18.7, 74.7]}, {"atom": "C161", "isotope": "C-13", "isotropic": 55.9, "principal_values": [50.7, 50.8, 66.1]}, {"atom": "Si115", "isotope": "Si-29", "isotropic": -34.5, "principal_values": [-39.7, -32.1, -31.7]}, {"atom": "Si113", "isotope": "Si-29", "isotropic": -29.9, "principal_values": [-35.1, -27.5, -27.0]}], "localised_orbitals": [{"eV": 3.52, "spin": "up", "filling": 1.0, "share_on_the_near_atoms": 0.48, "largest_shares": {"B283": 0.17, "H284": 0.05, "C161": 0.04, "Si117": 0.03}}], "included_correction_for_periodic_images_eV": 0.04}], "hydrogen's_vibrations_in_r²SCAN": {"charge": "0", "stretches_with_only_that_bond's_atoms_moving_per_cm": [{"bond": "C161–H284", "length_angstrom": 1.101, "with_H": {"harmonic": 2926, "anharmonic_fundamental": 2793}, "with_D": {"harmonic": 2148, "anharmonic_fundamental": 2075}}], "harmonic_modes_of_its_H_with_all_other_atoms_held_per_cm": [792, 826, 2836], "their_zero_point_energy_eV": {"H": 0.276, "D": 0.195}}, "higher_forms_with_the_passivant": {"charge 0": {"r²SCAN": [{"eV_higher": 0.51, "net_spin_moment_mu_B": 0, "new_bonds_angstrom": {"C128–H284": 1.09, "C130–B283": 1.65, "C132–B283": 1.64, "C161–B283": 1.69, "B283–H284": 1.57}}, {"eV_higher": 0.62, "net_spin_moment_mu_B": 0, "new_bonds_angstrom": {"C128–B283": 1.65, "C130–B283": 1.65, "C132–H284": 1.09, "C161–B283": 1.69, "B283–H284": 1.55}}]}, "charge −1": {"r²SCAN": [{"eV_higher": 0.12, "net_spin_moment_mu_B": 1, "new_bonds_angstrom": {"C128–H284": 1.1, "C130–B283": 1.69, "C132–B283": 1.68, "C161–B283": 1.71}}, {"eV_higher": 0.22, "net_spin_moment_mu_B": 1, "new_bonds_angstrom": {"C128–B283": 1.69, "C130–B283": 1.68, "C132–H284": 1.1, "C161–B283": 1.72}}, {"eV_higher": 1.7, "net_spin_moment_mu_B": 1, "new_bonds_angstrom": {"C128–B283": 1.78, "C130–B283": 1.73, "C132–B283": 1.77, "C161–B283": 1.75, "C161–H284": 1.09}, "broken_bonds_angstrom": {"C161–Si174": 2.92}}]}}, "charges_tried_and_not_held_with_the_passivant": {"HSE06": {"−2": "an electron lay in the stack's own empty states, wholly or in part"}, "r²SCAN": {"+2": "a hole lay in the stack's own filled states, wholly or in part", "+1": "a hole lay in the stack's own filled states, wholly or in part"}}, "run_times": ["r²SCAN relaxation in our DFT code, 19 runs (282 to 283 atoms): 48 to 201 s each on 16 vCPUs (AMD EPYC).", "search of the defect's forms with the learned potential PET-MAD, 6 runs (282 to 283 atoms): 444 to 900 s each on 16 vCPUs (AMD EPYC, Intel Xeon).", "r²SCAN single point with a search for lower states in our DFT code, 4 runs (282 to 283 atoms): 88 to 113 s each on 16 vCPUs (AMD EPYC).", "r²SCAN rough single points on the proposed forms in our DFT code, 13 runs (282 to 283 atoms): 52 to 120 s each on 16 vCPUs (AMD EPYC, AMD EPYC 9755, Intel Xeon 6975P-C).", "r²SCAN relaxation in our DFT code, 44 runs (282 to 283 atoms): 11 to 29 s each on one H100.", "relaxations with a learned potential, and not DFT, 14 runs (282 to 283 atoms): 6 to 15 s each on one shared H100.", "r²SCAN single point with a search for lower states in our DFT code, 4 runs (282 to 283 atoms): 11 to 18 s each on one H100.", "HSE06 relaxation in our DFT code, 6 runs (282 to 283 atoms): 197 to 437 s each on 16 vCPUs (AMD EPYC).", "HSE06 single point with a search for lower states in our DFT code, 4 runs (282 to 283 atoms): 28 to 41 s each on one H200.", "HSE06 relaxation in our DFT code, 7 runs (282 to 283 atoms): 15 to 33 s each on one H100.", "HSE06 single point with a search for lower states in our DFT code, 4 runs (282 to 283 atoms): 33 to 44 s each on one H100.", "HISS single point with a search for lower states in our DFT code, 4 runs (282 to 283 atoms): 46 to 60 s each on one H100.", "HISS single point with a search for lower states in our DFT code (282 atoms): 53 s on one H200.", "TASK single point with a search for lower states in our DFT code, 4 runs (282 to 283 atoms): 12 to 27 s each on one H100.", "TASK single point with a search for lower states in our DFT code (282 atoms): 84 s on 16 vCPUs (AMD EPYC).", "r²SCAN displacements of hydrogen in our DFT code (283 atoms): 559 s on 16 vCPUs (AMD EPYC 9755)."]}